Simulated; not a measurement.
{"formula": "AlTi4Te8", "space_group": "F-43m", "property": "band gap and magnetic moments under pressure", "method": {"name": "r²SCAN+rVV10, from cells of slightly less and more volume with the shape and atoms relaxed, at 0 K", "program": "dft", "known_error": "In our tests of r²SCAN on nine mostly stiff crystals without moments, the gap's dE/d ln V was on average 1.0 eV from the measured one and its dE/dP 7 meV per GPa, though a soft crystal's error per GPa can be many times that, and those tests say nothing of a magnet's slopes."}, "notes": ["The remaining notes are on the crystal's structure and ground state.", "r²SCAN+rVV10 can choose the wrong magnetic order, or give one to a crystal that really has none."], "caution": "Some of these results are doubtful; see the notes after them.", "structure": {"cell": {"a": 11.261}, "sites": [["Al", "4a", 0, 0, 0], ["Ti", "16e", 0.3917, 0.3917, 0.3917], ["Te", "16e", 0.1346, 0.1346, 0.1346], ["Te", "16e", 0.6304, 0.6304, 0.6304]], "relaxed_in": "r²SCAN+rVV10", "starting_structure": "a calculated one, made by putting other elements into a structure from the Materials Project or the Crystallography Open Database and relaxing it with the learned potential PET-OMat"}, "values": {"gap_slope_with_pressure_meV_per_GPa": -20.6, "gap_slope_with_log_volume_eV": 1.0, "least_direct_gap_slope_with_log_volume_eV": 1.15, "log_moment_slope_with_log_volume": 0.56, "hydrostatic_bulk_modulus_GPa": 48.6}, "ground_state": {"method": "r²SCAN+rVV10", "program": "dft", "energy_above_hull_meV_per_atom": 7, "band_gap_eV": 0.12, "band_gap_with_spin_orbit_eV": 0.0, "magnetic_order": "antiferromagnetic"}, "notes_on_the_results": {"notes": ["With 1% less and more volume (steps of 0.01 in ln V), and the shape and atoms relaxed, in the same magnetic order, the pressure changes by +0.50 and −0.47 GPa, which is a bulk modulus of 48.6 GPa.", "The r²SCAN+rVV10 gap changes by −10 meV when squeezed and by +10 meV when stretched, so dE/d ln V is 1.00 eV and dE/dP is −20.6 meV per GPa.", "The least direct gap changes by −12 meV when squeezed and by +11 meV when stretched, so its dE/d ln V is 1.15 eV and its dE/dP is −23.7 meV per GPa.", "The integral of the spin density's size, which is 0.30 μB per atom, changes by −0.57% when squeezed and by +0.54% when stretched, so d ln m/d ln V is 0.56.", "Its elastic constants didn't settle whether the structure is mechanically stable, and these results are for it with its symmetry kept.", "Spin–orbit coupling closes the gap in r²SCAN+rVV10, so these values, which leave it out, may be far off.", "The remaining notes are on the crystal's structure and ground state.", "In its magnetic order, a distortion strains the crystal by up to 0.2% and shifts atoms by up to 0.09 Å, which is averaged out in the structure that is given.", "Calculated moments can open a gap as narrow as this crystal's in one that is really a metal, as r²SCAN's do in TaSe₂, though a real gap may also be wider."]}, "run_times": {"this_property": ["r²SCAN+rVV10 relaxation in a fixed cell, 5 runs (26 atoms, 64 k-points, spin-polarised): from 21 s (1 step) to 62 s (5 steps) on 16 vCPUs (AMD EPYC), summing to 4.0 min.", "r²SCAN+rVV10 single point with band energies, 3 runs (26 atoms, 64 k-points, spin-polarised): from 66 s (bands at 41 k-points) to 90 s (bands at 40 k-points) on 16 vCPUs (AMD EPYC), summing to 4.0 min.", "Together these used 2.1 vCPU-hours."]}}